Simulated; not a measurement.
{"material": "amorphous Si₅₁H₄₉ at 1.983 g/cm³", "family": "covalent amorphous films", "design": {"base": "Si", "second": "H", "second_percent": 49, "third": null, "third_percent": 0, "fourth": null, "fourth_percent": 0, "packing": 98}, "nominal_atomic_percent": {"H": 49.0, "Si": 51.0}, "method": "One cell of this glass, which learned potentials quenched from the melt and DFT then relaxed. One cell's values scatter about the glass's. Springs hindered gas molecules from forming while it was hot, and where there is Si they also hinder any O from bonding to C or H. The density is an input. So fast a quench leaves far more dangling bonds than a real film has, and the composition may really crystallise or unmix. VASP then calculated the cells in r²SCAN+rVV10 at one k-point, without spin. A learned potential proposes how the ions follow a strain or a field, and directions in which it slides are pinned. That can leave one cell's modulus a fifth too high. The moduli are Voigt's averages, an upper bound. Neighbours are counted within 0.4 Å of the sum of their covalent radii but not across four-membered rings, and their means are over the atoms other than hydrogen. The mean bond length averages each kind of bond's median, and leaves out bonds to hydrogen. The formation energy is from the elements' crystals and molecules, with no correction. The electrons' responses are plain r²SCAN's. The spectrum is of independent electrons on a finer mesh, with the empty bands raised by HSE06's shift. The index is at 633 nm, from ε∞ in a finite field, with that spectrum's dispersion.", "check_against_measurements": {"summary": "Against measurements on deposited films, at their measured densities, this method's mean error, and its root-mean-square error in a change, were: Young's modulus 15% high and 31% (9 cases, and 4 with no value); index 31% high and 76% (10 cases, and 7 with no value); dielectric constant κ 4% low and 23% (13 cases, and 1 with no value). Over amorphous materials of all sorts, they were 1% high and 2% for 50 bond lengths, and 1% high and 13% for 53 coordination numbers. The index did no better than predicting no change. No formation energy or thermal conductivity was compared.", "properties": {"Young's modulus": {"bar": "missed, with an error in a change of 31%, against a bar of 22% and 143% for predicting no change", "least_change_taken_as_resolved": "37%"}, "dielectric constant κ": {"bar": "missed, with an error in a change of 23%, against a bar of 15% and 40% for predicting no change", "least_change_taken_as_resolved": "27%"}, "mean bond length": {"bar": "missed, with an error in a change of 2.7% among films, against a bar of 2% and 22% for predicting no change", "least_change_taken_as_resolved": "4%"}, "mean coordination number": {"bar": "missed, with an error in a change of 13% (15% among films), against a bar of 10% and 69% for predicting no change", "least_change_taken_as_resolved": "17%"}}, "failed": {"refractive index": "an error in a change of 76%, against a bar of 3.5% and 18% for predicting no change"}}, "atoms_in_the_cell": {"H": 74, "Si": 77}, "density_g_per_cm3": 1.983, "youngs_modulus_gpa": 58.856, "mean_coordination": 4.013, "mean_bond_length_angstrom": 2.306, "formation_energy_ev_per_atom": 0.191, "pressure_gpa": 6.322, "bulk_modulus_gpa": 52.775, "shear_modulus_gpa": 22.393, "failures": [], "structure_from_the_learned_potential": {"cubic_cell_side_angstrom": 12.327, "positions_angstrom": {"H": [[12.087, 1.168, 4.476], [11.831, 9.473, 11.134], [5.856, 9.806, 2.277], [2.329, 2.667, 1.186], [8.865, 11.351, 3.429], [4.9, 1.594, 1.94], [12.297, 5.458, 1.243], [0.353, 4.83, 5.236], [1.403, 9.876, 0.35], [3.175, 0.001, 2.389], [6.283, 3.57, 1.774], [1.402, 4.288, 2.75], [8.013, 9.501, 2.57], [2.262, 5.989, 4.11], [7.719, 11.162, 1.293], [11.793, 9.224, 1.326], [10.903, 7.407, 11.644], [8.668, 5.446, 4.065], [2.173, 9.488, 2.768], [9.33, 5.536, 7.11], [7.737, 8.239, 0.915], [11.171, 11.175, 9.814], [4.518, 3.116, 0.577], [5.194, 5.331, 12.286], [9.949, 5.603, 2.586], [4.149, 1.268, 6.42], [9.466, 9.438, 0.695], [2.884, 4.644, 0.787], [6.118, 6.925, 6.201], [5.84, 5.72, 2.293], [10.155, 0.18, 11.557], [8.353, 11.71, 11.156], [5.342, 11.649, 1.623], [9.225, 1.728, 10.403], [2.568, 2.543, 7.568], [0.055, 8.799, 3.826], [9.251, 0.661, 1.117], [0.76, 3.042, 6.07], [7.01, 7.404, 3.129], [9.168, 3.238, 2.298], [7.197, 2.13, 11.176], [9.505, 2.517, 8.178], [10.726, 2.913, 6.148], [8.507, 1.38, 4.151], [0.191, 2.329, 0.67], [5.884, 8.949, 4.509], [9.47, 7.247, 5.804], [11.318, 3.993, 3.119], [10.264, 7.193, 0.915], [7.86, 5.194, 2.03], [9.572, 2.433, 0.082], [2.353, 4.073, 6.258], [8.057, 2.445, 6.453], [9.86, 0.985, 5.465], [9.594, 3.315, 4.63], [0.487, 7.698, 0.762], [10.162, 6.06, 10.43], [1.447, 0.386, 1.367], [8.546, 7.733, 11.082], [5.165, 11.611, 7.942], [1.032, 12.196, 4.366], [7.06, 4.22, 0.08], [3.631, 10.202, 1.106], [0.388, 4.415, 11.535], [4.973, 7.924, 2.307], [6.448, 5.981, 4.713], [3.394, 5.976, 7.776], [7.998, 4.377, 7.873], [5.28, 1.091, 11.215], [1.355, 2.007, 3.288], [11.171, 4.117, 0.694], [11.538, 1.986, 10.69], [7.029, 0.887, 0.254], [6.079, 10.128, 0.264]], "Si": [[7.39, 4.868, 4.501], [0.774, 6.605, 1.728], [5.28, 3.611, 7.131], [7.606, 7.264, 12.139], [10.303, 11.868, 8.198], [3.353, 7.455, 11.846], [1.096, 7.682, 6.516], [3.617, 6.29, 4.673], [9.973, 4.618, 10.117], [11.731, 4.417, 8.604], [5.879, 9.911, 11.133], [2.148, 8.02, 8.534], [10.639, 10.135, 1.259], [3.689, 4.227, 5.64], [8.243, 8.2, 3.218], [7.833, 0.304, 1.344], [11.984, 7.392, 3.574], [5.379, 1.877, 8.63], [7.68, 9.43, 6.988], [9.099, 1.34, 8.984], [9.116, 9.85, 8.738], [11.749, 8.071, 10.64], [10.68, 6.095, 7.371], [2.936, 6.054, 1.248], [0.1, 0.982, 1.276], [5.944, 12.048, 4.594], [10.211, 3.027, 3.324], [3.088, 4.066, 10.212], [0.22, 11.283, 10.48], [0.327, 1.229, 10.06], [8.996, 8.577, 5.339], [11.99, 9.382, 7.039], [5.58, 7.63, 11.096], [0.98, 4.916, 10.266], [1.133, 10.147, 8.638], [11.27, 11.865, 12.279], [2.441, 1.884, 10.476], [4.343, 5.137, 8.571], [5.348, 10.03, 3.639], [2.169, 3.034, 2.606], [10.34, 11.177, 3.292], [4.284, 0.334, 1.473], [4.655, 6.52, 2.646], [7.225, 11.613, 6.445], [10.699, 8.143, 8.559], [12.073, 6.149, 5.514], [11.256, 0.979, 3.266], [7.065, 0.341, 8.493], [7.43, 3.782, 6.484], [6.168, 6.4, 9.253], [2.821, 9.629, 0.005], [3.047, 9.857, 3.914], [1.506, 7.113, 10.489], [3.922, 10.854, 8.294], [4.758, 4.022, 11.768], [3.127, 1.409, 8.349], [2.019, 11.876, 7.322], [4.111, 8.72, 7.556], [9.448, 12.029, 6.086], [7.262, 1.168, 3.389], [7.605, 10.997, 10.09], [3.937, 0.555, 11.561], [6.176, 7.764, 7.424], [2.278, 11.739, 5.003], [9.928, 3.861, 12.276], [6.356, 3.052, 10.387], [10.637, 10.203, 5.337], [10.056, 7.06, 2.378], [3.054, 8.303, 5.559], [7.734, 4.683, 9.487], [6.28, 3.246, 3.21], [11.946, 2.757, 6.961], [12.305, 0.673, 7.857], [4.074, 2.922, 3.843], [3.822, 10.814, 10.61], [8.111, 5.138, 0.577], [4.019, 0.911, 4.974]]}}, "structure_relaxed_by_dft": {"cubic_cell_side_angstrom": 12.327, "positions_angstrom": {"H": [[12.109, 1.194, 4.483], [11.709, 9.446, 11.214], [5.865, 9.781, 2.274], [2.271, 2.73, 1.211], [8.867, 11.366, 3.423], [4.833, 1.558, 1.968], [12.301, 5.49, 1.283], [0.341, 4.867, 5.207], [1.4, 9.931, 0.269], [3.152, 12.232, 2.421], [6.239, 3.559, 1.744], [1.433, 4.382, 2.808], [8.023, 9.504, 2.554], [2.268, 5.955, 4.15], [7.772, 11.089, 1.301], [11.888, 9.245, 1.413], [10.907, 7.276, 11.621], [8.622, 5.424, 4.015], [2.221, 9.418, 2.787], [9.308, 5.569, 7.094], [7.731, 8.232, 0.907], [11.155, 11.227, 9.774], [4.38, 3.132, 0.637], [5.172, 5.333, 12.301], [9.988, 5.63, 2.714], [4.175, 1.297, 6.39], [9.541, 9.384, 0.724], [2.823, 4.699, 0.744], [6.236, 6.864, 6.208], [5.85, 5.716, 2.231], [10.204, 0.156, 11.599], [8.412, 11.71, 11.171], [5.335, 11.61, 1.608], [9.236, 1.81, 10.406], [2.541, 2.543, 7.591], [0.062, 8.871, 3.852], [9.202, 0.681, 1.059], [0.784, 3.146, 6.057], [7.012, 7.376, 3.129], [9.168, 3.22, 2.259], [7.158, 2.053, 11.241], [9.505, 2.545, 8.122], [10.717, 3.057, 6.052], [8.495, 1.326, 4.084], [0.201, 2.317, 0.618], [5.92, 8.939, 4.535], [9.496, 7.293, 5.782], [11.272, 4.0, 3.22], [10.253, 7.165, 0.95], [7.943, 5.238, 2.052], [9.626, 2.463, 0.039], [2.403, 4.104, 6.3], [7.981, 2.309, 6.29], [9.821, 1.018, 5.389], [9.474, 3.249, 4.617], [0.494, 7.728, 0.723], [10.06, 6.11, 10.302], [1.465, 0.392, 1.426], [8.489, 7.709, 11.05], [5.328, 11.513, 7.991], [0.987, 12.113, 4.4], [7.015, 4.193, 0.176], [3.641, 10.202, 1.087], [0.387, 4.412, 11.512], [4.931, 7.934, 2.334], [6.393, 5.919, 4.716], [3.44, 5.948, 7.786], [8.056, 4.242, 7.888], [5.22, 1.128, 11.264], [1.302, 2.096, 3.35], [11.167, 4.176, 0.748], [11.491, 2.031, 10.582], [6.927, 0.733, 0.217], [6.105, 10.15, 0.286]], "Si": [[7.359, 4.826, 4.485], [0.775, 6.66, 1.722], [5.376, 3.579, 7.129], [7.579, 7.238, 12.14], [10.3, 11.953, 8.191], [3.347, 7.472, 11.844], [1.111, 7.705, 6.508], [3.645, 6.242, 4.678], [9.964, 4.639, 10.094], [11.713, 4.444, 8.572], [5.902, 9.926, 11.152], [2.147, 8.027, 8.541], [10.698, 10.114, 1.291], [3.741, 4.191, 5.667], [8.225, 8.203, 3.215], [7.805, 0.242, 1.3], [12.01, 7.461, 3.578], [5.354, 1.862, 8.656], [7.659, 9.44, 7.002], [9.095, 1.408, 8.988], [9.152, 9.902, 8.698], [11.73, 8.062, 10.679], [10.657, 6.148, 7.356], [2.932, 6.085, 1.256], [0.117, 0.99, 1.273], [5.937, 12.041, 4.587], [10.164, 3.012, 3.335], [3.093, 4.065, 10.203], [0.213, 11.38, 10.414], [0.288, 1.306, 9.926], [8.964, 8.609, 5.337], [12.01, 9.424, 7.031], [5.563, 7.639, 11.072], [0.975, 4.922, 10.238], [1.16, 10.172, 8.653], [11.338, 11.824, 12.281], [2.391, 1.887, 10.497], [4.394, 5.093, 8.559], [5.368, 10.007, 3.646], [2.135, 3.091, 2.637], [10.349, 11.202, 3.297], [4.249, 0.278, 1.497], [4.673, 6.505, 2.645], [7.219, 11.636, 6.449], [10.719, 8.172, 8.562], [12.072, 6.187, 5.507], [11.273, 1.002, 3.268], [7.073, 0.355, 8.516], [7.54, 3.722, 6.465], [6.214, 6.342, 9.284], [2.829, 9.662, 12.289], [3.074, 9.841, 3.933], [1.492, 7.124, 10.493], [4.036, 10.8, 8.248], [4.708, 4.012, 11.824], [3.095, 1.403, 8.381], [2.085, 11.85, 7.36], [4.167, 8.634, 7.597], [9.441, 12.098, 6.096], [7.238, 1.139, 3.336], [7.65, 11.002, 10.105], [3.885, 0.543, 11.58], [6.238, 7.689, 7.447], [2.258, 11.706, 5.034], [9.962, 3.904, 12.264], [6.311, 2.995, 10.472], [10.605, 10.239, 5.357], [10.063, 7.076, 2.42], [3.109, 8.269, 5.576], [7.708, 4.61, 9.607], [6.263, 3.225, 3.18], [11.922, 2.822, 6.883], [12.295, 0.722, 7.709], [4.058, 2.901, 3.833], [3.86, 10.825, 10.572], [8.098, 5.115, 0.582], [3.994, 0.896, 4.964]]}}, "run_times": ["melt and quenches on learned NEPs in LAMMPS, and an anneal on PET-MAD-S 1.6, 6 runs (151 atoms): 6,267 to 8,680 s each on 4 vCPUs (AMD EPYC, Intel Xeon).", "r²SCAN+rVV10 relaxation in VASP, 6 runs (151 atoms): 478 to 954 s each on 16 vCPUs (AMD EPYC).", "r²SCAN response to a field in VASP, 4 runs (151 atoms): 418 to 770 s each on 16 vCPUs (AMD EPYC, Intel Xeon).", "r²SCAN+rVV10 force constants in VASP, 4 runs (151 atoms): 453 to 715 s each on 16 vCPUs (AMD EPYC, Intel Xeon).", "r²SCAN+rVV10 elastic constants in VASP, 6 runs (151 atoms): 557 to 1,004 s each on 16 vCPUs (AMD EPYC).", "HSE06 levels in VASP, 4 runs (151 atoms): 67 to 82 s each on 16 vCPUs (AMD EPYC).", "r²SCAN optical spectrum in VASP, 4 runs (151 atoms): 163 to 344 s each on 16 vCPUs (AMD EPYC)."]}